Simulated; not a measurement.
{"formula": "UAsTe", "space_group": "I4/mmm", "property": "band gap", "method": {"name": "HSE06, without phonons or spin–orbit coupling", "program": "dft", "known_error": "In our tests HSE06 left no gap in two magnets that are measured to have one of about 1 eV or more."}, "notes": ["The calculation keeps the crystal's symmetry, so it could miss a gap that needs orbitals or charges to order, or atoms to pair.", "The remaining notes are on the crystal's structure and ground state.", "A partly filled 5f shell has several states in r²SCAN, and a calculation can end in one that is up to 0.1 eV per atom above the lowest, with another gap and another ranking of the magnetic orders. In our tests, r²SCAN's volumes for metals with moments on uranium ran from 4% too small to 7% too large.", "DFT can miss strong correlation in the 5f bands of uranium, so the real states at the Fermi level may be quite different.", "r²SCAN can give a metal moments that are too large, or that the real one lacks, and can choose the wrong order."], "caution": "The crystal's structure or ground state is in some doubt; see the notes after the results.", "values": {"band_gap_eV": 0.0}, "measured": ["Measured: band gap 0 eV (UGeTe type, metallic, no gap)."], "structure": {"cell": {"a": 4.17, "c": 17.987}, "sites": [["U", "4e", 0, 0, 0.1213], ["As", "4c", 0, 0.5, 0], ["Te", "4e", 0, 0, 0.3127]], "relaxed_in": "r²SCAN", "starting_structure": "a measured one from the Crystallography Open Database"}, "ground_state": {"method": "r²SCAN", "program": "dft", "energy_above_hull_meV_per_atom": 0, "band_gap_eV": 0.0, "band_gap_with_spin_orbit_eV": 0.0, "magnetic_order": "ferromagnetic", "kind_of_order_is_decided_in_this_method": false}, "notes_on_the_results": {"notes": ["Neither spin has a gap at the Fermi level in HSE06.", "The remaining notes are on the crystal's structure and ground state.", "Its volume ends 5% larger than in the measured structure from which it began, which is beyond the usual error.", "The ground state's moments on uranium are the spins alone, without the orbital moments that spin–orbit coupling brings. The real moments on uranium, and their order, may be quite different, and in many such metals they vanish.", "The magnetic order is undecided, since an order that lay near or below parallel spins in rougher runs has no final run on this structure."]}, "run_times": {"this_property": ["HSE06 single point with band energies, with its SCF unconverged, 2 runs (6 atoms, 135 k-points, bands at 13 k-points, spin-polarised): 64 s to 1.9 min each on 16 vCPUs (AMD EPYC).", "PBEsol+U single point, 5 runs (6 atoms, 25 k-points, spin-polarised): 9 to 62 s each on 4 vCPUs (AMD EPYC), summing to 2.3 min.", "PBEsol+U search for the lowest filling of the orbitals (6 atoms, 25 k-points, spin-polarised, light settings): 72 s on 4 vCPUs (AMD EPYC).", "HSE06 single point with band energies (6 atoms, 135 k-points, bands at 13 k-points, spin-polarised): 18 min on 16 vCPUs (AMD EPYC).", "Together these used 5.9 vCPU-hours."]}}